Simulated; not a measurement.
{"material": "amorphous Ba₀.₉Ti₀.₁O₁.₁ on GaN", "family": "amorphous insulators on GaN and silicon carbide", "design": {"channel": "GaN", "host": "Ba", "guest": "Ti", "share": 0.1, "nitrogen": 0}, "what": "one cell of amorphous Ba₀.₉Ti₀.₁O₁.₁", "formula": "Ba39Ti4O47", "method": "Quenched from the melt with the learned potential PET-MAD, which also gave the vibrations, and relaxed with its cell in r²SCAN (our DFT code). The gap with vibrations is from one snapshot, so its difference from the gap at rest is noisy. A gap is at Γ. It passes over one filled level for every 20 anions, and up to as many empty ones that are spread over fewer than ten atoms. Our DFT code is version 0.2.0, and VASP is version 6.6.1, in our patched build r10. PET-MAD gives forces in two ways, as the gradient of its energy and by a quicker direct prediction, which needn't agree with it. This cell was quenched with the gradient, and the glasses in the method's own check against measurements with the direct forces. The optical permittivity is from r²SCAN in VASP.", "check_against_measurements": {"summary": "Barriers for holes were compared with 18 photoemission values from three groups, mostly of simple oxides on GaN. A change of insulator within one group's values was 0.63 eV off, against 1.03 eV for predicting no change, but among the metal oxides alone it was hardly better than predicting no change. Barriers for electrons failed the same check (1.6 eV off, no better than no change), and oxynitrides, the interface's own dipole and the other properties are unchecked.", "properties": {"barrier for holes": {"bar": "missed, with an error in a change of 0.63 eV, where 0.5 was allowed and predicting no change gives 1.03", "least_change_taken_as_resolved": "0.65 eV"}}, "failed": {"barrier for electrons": "an error in a change of 1.63 eV, against a bar of 0.50 and 1.60 for predicting no change"}}, "known_limit": "Against 12 measured cases on GaN and SiC, ten of this method's conduction edges were within about 0.8 eV, as often high as low. MgO's was about 3 eV too low, and that of an oxide of Al and Ti 1.5 eV too high. So a change in the barrier for electrons between insulators was no better than predicting none.", "caveats": ["By our own rule, a cell is partly crystallised if its cations' strongest Bragg peak is over half a perfect crystal's. Glassy ones have 0.15 to 0.4 of it, and some lie between.", "The hybrid's gaps of these glasses can miss those of real films by about 2 eV either way. Silica's is 9.9 eV against a measured 8.9 (Afanas'ev and Stesmans, 2000), and MgO's barriers on GaN are 2.3 eV for holes and 0.1 for electrons, against a measured 1.2 and 2.8 (Supardan and colleagues, 2019)."], "quench_ps": 13.8, "partly_crystallised": false, "density_g_cm3": 4.975, "optical_permittivity_zz": 3.529, "gap_ev": {"r2scan": 2.572, "hse06": 3.434, "dielectric_dependent_pbe0": 4.427, "dielectric_dependent_pbe0_with_vibrations": 4.172}, "cations": {"Ba": {"anions_around": 4.769, "median_bond_angstrom": 2.634}, "Ti": {"anions_around": 4.0, "median_bond_angstrom": 1.814}}, "largest_force_left_ev_angstrom": 0.052, "structure_from_learned_potential": {"lattice_angstrom": [[12.778, 0.0, 0.0], [0.0, 12.778, 0.0], [0.0, 0.0, 12.778]], "sites_fractional": [["Ba", 0.5611, 0.0452, 0.0704], ["Ba", 0.575, 0.3349, 0.1653], ["Ba", 0.2667, 0.3271, 0.3177], ["Ba", 0.2966, 0.5543, 0.5625], ["Ba", 0.0423, 0.0754, 0.2693], ["Ba", 0.4551, 0.4998, 0.8401], ["Ba", 0.0196, 0.3692, 0.0688], ["Ba", 0.1583, 0.51, 0.8647], ["O", 0.2336, 0.7362, 0.6505], ["Ba", 0.5371, 0.2665, 0.5786], ["O", 0.5565, 0.0698, 0.5418], ["O", 0.6914, 0.1766, 0.177], ["Ba", 0.8036, 0.1694, 0.9904], ["Ba", 0.89, 0.9305, 0.8312], ["O", 0.3336, 0.875, 0.3875], ["O", 0.8892, 0.4077, 0.4656], ["O", 0.2741, 0.0805, 0.6258], ["Ba", 0.6599, 0.07, 0.3661], ["O", 0.7186, 0.2597, 0.4703], ["Ba", 0.8431, 0.2648, 0.2704], ["Ba", 0.9826, 0.5695, 0.3275], ["O", 0.4376, 0.2705, 0.776], ["Ba", 0.2583, 0.2846, 0.6609], ["O", 0.4721, 0.6565, 0.54], ["O", 0.3175, 0.584, 0.9539], ["Ba", 0.775, 0.8728, 0.1268], ["Ba", 0.5175, 0.5202, 0.3953], ["O", 0.493, 0.025, 0.2644], ["Ba", 0.6006, 0.7895, 0.8936], ["Ba", 0.7434, 0.4279, 0.7691], ["O", 0.3264, 0.1067, 0.0146], ["Ba", 0.3178, 0.2958, 0.994], ["O", 0.3658, 0.3537, 0.5005], ["Ba", 0.1137, 0.9847, 0.6541], ["O", 0.1552, 0.2922, 0.8875], ["O", 0.8849, 0.0833, 0.3953], ["Ba", 0.3662, 0.0657, 0.444], ["Ba", 0.3959, 0.8288, 0.586], ["O", 0.8414, 0.7187, 0.0225], ["Ba", 0.1114, 0.0791, 0.977], ["O", 0.9619, 0.1884, 0.1272], ["O", 0.7054, 0.8617, 0.3444], ["O", 0.635, 0.6534, 0.2937], ["O", 0.1306, 0.6566, 0.2245], ["O", 0.9379, 0.4936, 0.6798], ["O", 0.0508, 0.311, 0.6033], ["O", 0.8842, 0.4317, 0.9131], ["O", 0.4462, 0.8603, 0.7873], ["O", 0.107, 0.92, 0.1664], ["O", 0.8599, 0.0188, 0.6531], ["Ba", 0.2948, 0.5606, 0.1484], ["Ba", 0.6551, 0.6684, 0.6248], ["O", 0.0586, 0.6907, 0.8556], ["Ba", 0.8833, 0.1811, 0.5571], ["O", 0.0434, 0.8494, 0.5133], ["O", 0.6374, 0.5856, 0.8126], ["Ti", 0.7461, 0.7235, 0.3472], ["Ba", 0.3063, 0.0047, 0.1788], ["Ti", 0.5563, 0.2365, 0.8459], ["O", 0.9528, 0.1171, 0.8714], ["O", 0.2049, 0.3934, 0.1283], ["Ba", 0.1567, 0.8132, 0.3525], ["O", 0.8521, 0.7056, 0.2533], ["Ti", 0.9943, 0.4357, 0.566], ["O", 0.582, 0.8516, 0.0943], ["O", 0.565, 0.3273, 0.9578], ["O", 0.4232, 0.427, 0.2416], ["O", 0.6649, 0.246, 0.7527], ["O", 0.5515, 0.0998, 0.8741], ["O", 0.7583, 0.9851, 0.9663], ["Ba", 0.0465, 0.6952, 0.6363], ["Ba", 0.9865, 0.2926, 0.8009], ["O", 0.6596, 0.4563, 0.5528], ["Ti", 0.7408, 0.3975, 0.4546], ["O", 0.0858, 0.5292, 0.5114], ["Ba", 0.3617, 0.0416, 0.8131], ["Ba", 0.7634, 0.5677, 0.1294], ["Ba", 0.0423, 0.7533, 0.0792], ["Ba", 0.2584, 0.7709, 0.8446], ["Ba", 0.8588, 0.8977, 0.4999], ["O", 0.8999, 0.4515, 0.1982], ["O", 0.1694, 0.9508, 0.8379], ["O", 0.7334, 0.8207, 0.7419], ["O", 0.2891, 0.477, 0.7325], ["Ba", 0.5077, 0.8248, 0.2775], ["O", 0.6887, 0.4205, 0.3257], ["O", 0.2329, 0.1362, 0.3018], ["Ba", 0.8697, 0.6356, 0.855], ["Ba", 0.6558, 0.013, 0.7092], ["O", 0.7953, 0.6897, 0.4749]]}, "structure_after_r2scan": {"lattice_angstrom": [[12.716, 0.118, -0.16], [0.118, 13.11, -0.538], [-0.16, -0.538, 12.637]], "sites_fractional": [["Ba", 0.5457, 0.053, 0.076], ["Ba", 0.5915, 0.3507, 0.1539], ["Ba", 0.2845, 0.3061, 0.3114], ["Ba", 0.3093, 0.5325, 0.5764], ["Ba", 0.0316, 0.0679, 0.2654], ["Ba", 0.4557, 0.534, 0.875], ["Ba", 0.0187, 0.3642, 0.0745], ["Ba", 0.1593, 0.516, 0.8616], ["O", 0.2459, 0.7081, 0.6783], ["Ba", 0.5339, 0.2778, 0.5764], ["O", 0.5572, 0.087, 0.5313], ["O", 0.686, 0.1805, 0.1695], ["Ba", 0.7973, 0.1497, 0.9795], ["Ba", 0.9026, 0.925, 0.8124], ["O", 0.3403, 0.8625, 0.3859], ["O", 0.8897, 0.4026, 0.4681], ["O", 0.2753, 0.0772, 0.6335], ["Ba", 0.6587, 0.0712, 0.361], ["O", 0.7174, 0.2602, 0.4679], ["Ba", 0.8432, 0.2666, 0.2683], ["Ba", 0.966, 0.5657, 0.3427], ["O", 0.4334, 0.2406, 0.774], ["Ba", 0.255, 0.2786, 0.6654], ["O", 0.4677, 0.6481, 0.5367], ["O", 0.2928, 0.6021, 0.9816], ["Ba", 0.7769, 0.8749, 0.1244], ["Ba", 0.5319, 0.5372, 0.3786], ["O", 0.4799, 0.0223, 0.2638], ["Ba", 0.6313, 0.8088, 0.8812], ["Ba", 0.731, 0.4389, 0.7814], ["O", 0.331, 0.1174, 0.0201], ["Ba", 0.3204, 0.3038, 0.9947], ["O", 0.3536, 0.3367, 0.5038], ["Ba", 0.1031, 0.0125, 0.6607], ["O", 0.1501, 0.2995, 0.8892], ["O", 0.8797, 0.0673, 0.3966], ["Ba", 0.3657, 0.0536, 0.4481], ["Ba", 0.3813, 0.8136, 0.5894], ["O", 0.8411, 0.7232, 0.0159], ["Ba", 0.112, 0.1025, 0.9681], ["O", 0.9621, 0.1817, 0.1193], ["O", 0.6986, 0.8554, 0.3351], ["O", 0.6313, 0.6502, 0.2562], ["O", 0.1201, 0.6489, 0.2487], ["O", 0.9395, 0.4863, 0.691], ["O", 0.0439, 0.3015, 0.6105], ["O", 0.8749, 0.4509, 0.9305], ["O", 0.4974, 0.8916, 0.7508], ["O", 0.1057, 0.9041, 0.1756], ["O", 0.8315, 0.0122, 0.6446], ["Ba", 0.283, 0.5556, 0.173], ["Ba", 0.6577, 0.6649, 0.6213], ["O", 0.0654, 0.7042, 0.8596], ["Ba", 0.8692, 0.1712, 0.5644], ["O", 0.0523, 0.8507, 0.5367], ["O", 0.6351, 0.6023, 0.8196], ["Ti", 0.7396, 0.7193, 0.325], ["Ba", 0.2949, 0.0005, 0.17], ["Ti", 0.5564, 0.2516, 0.8468], ["O", 0.9581, 0.1252, 0.8479], ["O", 0.2025, 0.3881, 0.1406], ["Ba", 0.1542, 0.8181, 0.3578], ["O", 0.8552, 0.7049, 0.2435], ["Ti", 0.9958, 0.4257, 0.5734], ["O", 0.5816, 0.8627, 0.0788], ["O", 0.5546, 0.3659, 0.9447], ["O", 0.4317, 0.4195, 0.2364], ["O", 0.6601, 0.258, 0.7505], ["O", 0.5785, 0.13, 0.8981], ["O", 0.77, 0.9671, 0.9517], ["Ba", 0.0579, 0.695, 0.6404], ["Ba", 0.9751, 0.3051, 0.8057], ["O", 0.6608, 0.4593, 0.5642], ["Ti", 0.7404, 0.3945, 0.4634], ["O", 0.0906, 0.5123, 0.5275], ["Ba", 0.3712, 0.0451, 0.8107], ["Ba", 0.7767, 0.5627, 0.0929], ["Ba", 0.0358, 0.7366, 0.0918], ["Ba", 0.2419, 0.7817, 0.8663], ["Ba", 0.8589, 0.8852, 0.4956], ["O", 0.892, 0.4441, 0.2009], ["O", 0.1763, 0.9609, 0.8321], ["O", 0.7867, 0.784, 0.7311], ["O", 0.3108, 0.4654, 0.7543], ["Ba", 0.5035, 0.8261, 0.2567], ["O", 0.6902, 0.4174, 0.3344], ["O", 0.2219, 0.1202, 0.3052], ["Ba", 0.8767, 0.6445, 0.8388], ["Ba", 0.6382, 0.0261, 0.6997], ["O", 0.7786, 0.6769, 0.4522]]}, "run_times": ["r²SCAN and HSE06 on the channel's crystal in our DFT code (4 atoms): 11 s on 16 vCPUs (Intel Xeon).", "melt and quench of the insulator on the channel with PET-MAD, 10 runs (274 atoms): 467 to 1,248 s each on 16 vCPUs (AMD EPYC, Intel Xeon).", "r²SCAN relaxation of the stack in our DFT code, 10 runs (364 atoms): 700 to 2,162 s each on 16 vCPUs (Intel Xeon).", "melt, quench and vibrations of the glass with PET-MAD, on its energy's gradient, 6 runs (90 atoms): 3,098 to 3,231 s each on 4 vCPUs (AMD EPYC).", "r²SCAN relaxation of the glass in our DFT code, 6 runs (90 atoms): 331 to 1,388 s each on 16 vCPUs (AMD EPYC, Intel Xeon).", "levels of the glass in our DFT code, once with HSE06 and twice with dielectric-dependent PBE0, 6 runs (90 atoms): 268 to 1,055 s each on 16 vCPUs (AMD EPYC, Intel Xeon)."]}